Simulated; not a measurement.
{"formula": "Ba3Zn8In3", "space_group": "Immm", "property": "plasma frequency and Fermi velocity", "method": {"name": "r²SCAN", "program": "The DFT code and BoltzTraP2 26.3.1", "known_error": "In our tests on 28 metals, its plasma frequencies missed the measured ones by 13% in the median and were mostly too high, most of all in the magnets Fe and FeSn, at 1.7 and 2.6 times the measured."}, "notes": ["BoltzTraP2 interpolated the bands from 5940 irreducible k-points. The sums over the Fermi surface are at 300 K, without spin–orbit coupling. The plasma frequency is Drude's, unscreened. All electrons are taken to have one mean free path λ, which isn't calculated. Correlations that make electrons heavier are left out."], "values": {"plasma_frequency_eV": 3.53, "rms_fermi_velocity_1e5_m_per_s": 4.35, "resistivity_times_mean_free_path_1e-16_ohm_m2": 21.2, "lowest_plasma_frequency_eV": 3.07, "highest_plasma_frequency_eV": 3.98, "resistivity_times_mean_free_path_along_best_axis_1e-16_ohm_m2": 16.1, "resistivity_times_mean_free_path_along_worst_axis_1e-16_ohm_m2": 28.7}, "structure": {"cell": {"a": 4.77, "b": 9.715, "c": 14.476}, "sites": [["Ba", "2a", 0, 0, 0], ["Ba", "4i", 0, 0, 0.3019], ["Zn", "8l", 0, 0.2672, 0.1525], ["Zn", "8l", 0, 0.3628, 0.3346], ["In", "2d", 0.5, 0, 0.5], ["In", "4h", 0, 0.2119, 0.5]], "relaxed_in": "r²SCAN", "starting_structure": "a calculated one from the Alexandria database"}, "ground_state": {"method": "r²SCAN", "program": "dft", "energy_above_hull_meV_per_atom": 139, "magnetic_order": "none"}, "notes_on_the_results": {"notes": ["The plasma frequency is 3.98 eV along a, 3.48 along c and 3.07 along b, with a root mean square of 3.53. On their own k-mesh, these sums have 0.60 states per eV and atom at the Fermi level.", "The resistivity times λ is 16.1 × 10⁻¹⁶ Ω m² along a, 22.4 along c and 28.7 along b, with a harmonic mean of 21.2."]}, "run_times": {"this_property": ["r²SCAN single point with band energies, 13 runs (14 atoms, 135 k-points): from 13 s (bands at 120 k-points) to 2.1 min (bands at 2,022 k-points) on 16 vCPUs, summing to 14 min.", "BoltzTraP2, band interpolation and Boltzmann transport, 5 runs (14 atoms): from 7 s (7 bands, 54 irreducible k-points) to 49 s (8 bands, 2,022 irreducible k-points) on 4 vCPUs (AMD EPYC), summing to 97 s.", "BoltzTraP2, band interpolation and Boltzmann transport (14 atoms, 8 bands, 5,940 irreducible k-points): 1.9 min on 32 vCPUs (AMD EPYC).", "Together these used 4.8 vCPU-hours."]}}